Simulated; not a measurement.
{"formula": "Sc4InSiN2", "space_group": "P-6m2", "property": "orbital make-up of the electronic states", "method": {"name": "r²SCAN, with Löwdin's projections of the states", "program": "our DFT code", "known_error": "In our tests on 61 crystals, our DFT code and VASP agreed within 0.05 eV on a centre and 1 point on a share nine times in ten, but another choice of orbitals often changes a share by 10 to 60% of itself, and typically moves a centre by 0.1 eV, or by 0.3 for an early metal's d and 0.7 for a metal's p."}, "notes": ["Our DFT code projects the states on free atoms' orbitals, made orthogonal by Löwdin's method, and our own script averages over energy, so counts and shares are approximate.", "A shell's centre is the mean energy of the middle 80% of its filled states, over all its element's atoms, and its marks are the means around their 10% and 90% points. Its count includes its share of the bonds, so a formally empty shell has one too.", "What a shell has below the lowest energy that is counted, as in the 2s bands of N, O and F, is left out, so its count can be short.", "Energies are from the Fermi level, and states are counted down to −12 eV, or −17 for In 5s. A shell may have gaps between its marks, so its centre is a mean and needn't be a level. Weight in a distant band can pull a mark far out, and the centre too.", "Densities of states are of both spins, and are converged to about 5%, except beside narrow peaks and in dips. Those at the Fermi level are averaged over about 0.1 eV, so beside a steep edge they take in its tail.", "The rest of the states lies in shells that aren't named, such as most elements' outer s, or in no orbital, as between the atoms. Most metals' empty p shells aren't projected on, so their neighbours' counts and shares take in part of that weight.", "The d shell of Sc is wide enough to take in part of the neighbours' states, so its weight in the filled states and at the Fermi level can be too high.", "These states are calculated without spin–orbit coupling, which would split In 5p."], "structure": {"cell": {"a": 3.242, "c": 14.124}, "sites": [["Sc", "2g", 0, 0, 0.3502], ["Sc", "2h", "1/3", "2/3", 0.1782], ["In", "1a", 0, 0, 0], ["Si", "1d", "1/3", "2/3", 0.5], ["N", "2i", "2/3", "1/3", 0.262]], "relaxed_in": "r²SCAN", "starting_structure": "a calculated one from the Open Quantum Materials Database"}, "values": {"filled_shells": {"Sc 3d": {"electrons_per_atom": 1.7, "centre_eV": -2.58, "lower_mark_eV": -5.2, "upper_mark_eV": -0.3}, "In 5s": {"electrons_per_atom": 1.2, "centre_eV": -5.26, "lower_mark_eV": -8.1, "upper_mark_eV": -1.9}, "In 5p": {"electrons_per_atom": 2.4, "centre_eV": -2.34, "lower_mark_eV": -6.4, "upper_mark_eV": -0.6}, "Si 3p": {"electrons_per_atom": 3.0, "centre_eV": -2.49, "lower_mark_eV": -5.7, "upper_mark_eV": -1.1}, "N 2p": {"electrons_per_atom": 4.2, "centre_eV": -4.16, "lower_mark_eV": -5.1, "upper_mark_eV": -3.4}}, "states_at_the_fermi_level_per_eV_per_atom": 0.42, "mean_states_per_eV_per_atom_in_ranges_from_the_fermi_level": {"−1.5 to 0 eV": 0.36, "−0.3 to 0 eV": 0.4, "0 to 0.3 eV": 0.37, "0 to 1.5 eV": 0.41}, "shares_at_the_fermi_level_percent": {"Sc 3d": 79, "In 5p": 8, "Si 3p": 5, "N 2p": 1, "In 5s": 1, "the rest": 5}, "states_at_the_fermi_level_per_eV_per_atom_of_its_element": {"Sc 3d": 0.66, "In 5s": 0.043, "In 5p": 0.27, "Si 3p": 0.18, "N 2p": 0.021}}, "ground_state": {"method": "r²SCAN", "program": "our DFT code", "energy_above_hull_meV_per_atom": 108, "magnetic_order": "none"}, "notes_on_the_results": {"notes": ["Within 1.5 eV of the Fermi level the density of states, per eV and atom and averaged over about 0.1 eV, is highest (0.62) at the upper end of that range. Within 1.5 eV of the Fermi level it is lowest (0.20) at −1.45 eV."]}, "run_times": {"this_property": ["Our DFT code, r²SCAN single point with density of states (8 atoms, 507 k-points, 2,645-point k-mesh for the density of states): 41 s on 4 vCPUs (AMD EPYC)."]}}